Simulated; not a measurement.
{"formula": "SiSe2", "space_group": "P2_1/c", "property": "large polarons", "method": {"name": "r²SCAN+rVV10, by Fröhlich's model and Feynman's solution of it, from the band masses, the Born charges and the vibrations at Γ, with the response to a field in r²SCAN", "program": "dft", "known_error": "In our tests on six simple semiconductors and halides, the electrons' coupling lay within 20% of the value that follows from measurements in five (listed by Devreese, arXiv:cond-mat/0004497) and was half of it in CuCl (whose measured phonon we took from memory), and holes, edges of d or f bands and compounds of Pb, Bi or Po weren't tested."}, "notes": ["Spin–orbit coupling is left out. Where an edge is made of the levels of Se, other than s levels, it can change that carrier's mass severalfold, and the other values change with the mass.", "Masses are in electron masses, at the polar phonons' energy from each band edge, and α is the Fröhlich coupling. The model leaves out short-range forces, which can trap a carrier whatever its α.", "Here k is in the reciprocal vectors of the cell that is given.", "The remaining notes are on the crystal's structure and ground state.", "The gap in r²SCAN+rVV10 is typically 20 to 30% too narrow, by our tests."], "values": {"electron_frohlich_coupling": 0.676, "electron_polaron_binding_meV": 31, "electron_polaron_mass_m_e": 1.6, "hole_frohlich_coupling": 1.38, "hole_polaron_binding_meV": 64, "hole_polaron_mass_m_e": 5.6, "mean_longitudinal_polar_phonon_meV": 46}, "structure": {"cell": {"a": 6.303, "b": 16.983, "c": 6.173, "beta": 100.23}, "sites": [["Si", "4e", 0.1231, 0.0644, 0.1221], ["Si", "4e", 0.3649, 0.1951, 0.3578], ["Se", "4e", 0.0084, 0.0488, 0.7525], ["Se", "4e", -0.0024, 0.681, 0.2583], ["Se", "4e", 0.4929, 0.1918, 0.7288], ["Se", "4e", 0.4856, 0.0778, 0.2434]], "relaxed_in": "r²SCAN+rVV10", "starting_structure": "a calculated one from the Materials Cloud three-dimensional crystals database, as copied in the data set Massive Atomic Diversity"}, "ground_state": {"method": "r²SCAN+rVV10", "program": "dft", "energy_above_hull_meV_per_atom": 0, "magnetic_order": "none"}, "notes_on_the_results": {"notes": ["ε∞ is 5.10 and ε₀ is 6.29, and 1/ε∞ − 1/ε₀, as a mean over directions, is 0.0359. The longitudinal polar modes that screen most lie between 26 and 58 meV.", "Electrons, at a point near k = (0.37, 0.08, −0.5): the conductivity mass is 1.4, and α uses ⟨√m⟩² = 1.1. Summed over the polar modes, α is 0.68, and with a mean phonon of 46 meV the length √(ħ/2mω) is 8.6 Å. The polaron is bound by 31.3 meV, and its mass is 1.6.", "Holes, at a point near k = (0.4, 0, −0.47): the conductivity mass is 4.2, and α uses ⟨√m⟩² = 4.9, over 2 bands. Summed over the polar modes, α is 1.38, and with a mean phonon of 46 meV the length √(ħ/2mω) is 4.1 Å. The polaron is bound by 64.2 meV, and its mass is 5.6. With the band's anisotropy, the coupling adds to the polaron's mass, to first order, as α = 1.54 would in a round band. By direction and band, the masses run from about 2.5 to 14 or more, so one mass stands for them only roughly. So heavy a carrier, with so short a length, may really be a small polaron, which this model doesn't describe. The band is no ellipsoid, and by a rough estimate its warping could change the polaron's mass by a tenth to a fifth.", "Each band within 0.12 eV of an edge is calculated out to 0.4 Å⁻¹ from it, and interpolated smoothly between the calculated directions. The conductivity mass is from the carriers' mean squared speed in those bands, by Boltzmann's weights. Their kT is set to two fifths of the phonons' energy, so that a parabolic band's current would be carried at that energy.", "For the coupling and the range of masses, a band is taken as a parabola in each direction, which understates α and the polaron's mass where it flattens further out. Where it doesn't reach the phonons' energy, the parabola is fitted where it comes nearest to that, and is rough. In the coupling, a split-off band counts by its Boltzmann factor at 300 K, or is left out if it's over 0.04 eV away and flat in some direction. A polaron's mass is the conductivity mass times the factor that Feynman's whole solution gives for the ellipsoid that best fits its band."]}, "run_times": {"this_property": ["r²SCAN+rVV10 finite-difference Γ-point phonons with their ground state (24 atoms, 30 k-points): 37 min on 16 vCPUs (Intel Xeon).", "r²SCAN DFPT permittivity and Born charges with their ground state (24 atoms, 30 k-points, 288-point k-mesh for the field's response in a reduced basis): 22 min on 16 vCPUs (Intel Xeon).", "r²SCAN+rVV10 single point with band energies, 3 runs (24 atoms, 16 k-points): from 57 s (bands at 197 k-points) to 2.2 min (bands at 393 k-points) on 16 vCPUs, summing to 5.2 min.", "r²SCAN+rVV10 single point with band energies, 2 runs (24 atoms, 16 k-points, bands at 1 k-point): 34 to 37 s each on 4 vCPUs (Intel Xeon).", "Together these used 17 vCPU-hours."]}}